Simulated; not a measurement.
{"material": "Au(111) on C(111) (diamond structure)", "family": "metal films on covalent crystals", "design": {"metal": "Au(111)", "substrate": "diamond(111)"}, "interface": "Au(111) on C(111) (diamond structure)", "metal_structure": "fcc", "model": "A clean film on a clean face, at 0 K. It is strained to a common cell with at least six of its atoms to a layer, and never to a smaller one or a multiple of that, even where the two lattices match, so it usually meets the face at many different sites. The work of adhesion is the work to part them, or twice the metal's surface energy if that is less. The contact angle follows from it by the Young–Dupré equation.", "method": "r²SCAN+rVV10 with PAW at 450 eV, in the DFT code. The learned potential PET-MAD searched for the face's reconstruction and the film's placing, and DFT relaxed the lowest that it found, with the ceramic's lower half held and the film's outer layers rigid. There is no dipole correction. The ceramic's surface energy is for a slab 32 Å thick, with four times the layers of the one under the film and all its atoms free, by r²SCAN+rVV10, with its own PAW datasets and a smooth cutoff centred on 450 eV, with a dipole correction and 0.05 eV of smearing. A slab half as thick gives the same within 1%. Each material's crystal, the ceramic's surface energy, the metal's and an insulator's band edges were calculated once beforehand, and aren't among this design's timed runs. The crystals and edges are from the DFT code, and a surface energy whose method isn't given above is from the DFT code.", "check_against_measurements": {"summary": "This method failed its check. The work of adhesion was compared with published wetting, mostly read at second hand. Nearly all is of liquid drops, whose works were divided by 0.78, the median ratio of the liquids' measured tensions to the calculated surface energies. On 27 pairs, changes were 0.65 J/m² off, where 0.45 was allowed and predicting none gives 0.61, and the values were 0.7 J/m² too high on average, perhaps because the measured faces were oxidised. Changes of metal on one crystal were 0.44 off, against 0.70, and changes of crystal 0.92, against 0.36. The angle was not scored, and the height and the barrier are unchecked. Only six of the listed crystals were compared, and no film of Sb, Bi or a compound.", "properties": {}}, "caution": "Some of these results are doubtful; see the notes after them.", "work_of_adhesion_J_per_m2": 0.65, "work_to_part_J_per_m2": 0.65, "work_to_part_before_sides_relax_J_per_m2": 0.82, "work_to_part_by_PET_MAD_J_per_m2": 0.0, "given_back_as_sides_relax_J_per_m2": {"film": 0.05, "ceramic": 0.12}, "contact_angle_degrees": 118, "metal_surface_energy_J_per_m2": 1.22, "ceramic_surface_energy_mean_of_both_faces_J_per_m2": 4.15, "first_layer_above_highest_ceramic_atom_angstrom": 2.37, "first_layer_to_nearest_ceramic_atom": {"Au–C": {"least_angstrom": 2.36, "mean_angstrom": 2.72, "film_atoms": 9, "film_atoms_near_the_least": 5, "near_means_within_angstrom": 0.35}}, "in_the_top_angstrom_of_a_cell_of_the_bare_face": "4 C", "area_angstrom2": 65.8, "film_principal_strains": [0.0592, -0.0521], "angle_as_laid_between_film_shortest_in_plane_bond_and_face_shortest_repeat_degrees": 19.1, "k_mesh": [4, 3, 1], "electron_barrier_with_HSE06_edges_eV": 3.7, "ceramic_HSE06_gap_on_its_mesh_eV": 5.34, "barrier_range_over_the_middle_atoms_eV": 0.25, "barrier_definition": "The bulk's HSE06 conduction edge, lined up on the electrostatic potential at the slab's middle atoms, less the slab's r²SCAN+rVV10 Fermi level. The range is the span of those atoms' line-ups. That span is between single sites of a thin, relaxed slab, and isn't the mean's error. In 173 test designs the innermost atoms alone moved the mean by at most about 0.25 eV.", "bulk_HSE06_and_r2SCAN_edges_seconds_on_16_CPUs": 7, "structure_relaxed_by_PET_MAD": {"cell_angstrom": [[3.774, 6.537, 0.0], [-6.29, 6.537, 0.0], [0.0, 0.0, 27.736]], "elements": ["C", "C", "C", "C", "C", "C", "C", "C", "C", "C", "C", "C", "C", "C", "C", "C", "C", "C", "C", "C", "C", "C", "C", "C", "C", "C", "C", "C", "C", "C", "C", "C", "C", "C", "C", "C", "C", "C", "C", "C", "C", "C", "C", "C", "C", "C", "C", "C", "C", "C", "C", "C", "C", "C", "C", "C", "C", "C", "C", "C", "C", "C", "C", "C", "C", "C", "C", "C", "C", "C", "C", "C", "C", "C", "C", "C", "C", "C", "C", "C", "C", "C", "C", "C", "C", "C", "C", "C", "C", "C", "C", "C", "C", "C", "C", "C", "Au", "Au", "Au", "Au", "Au", "Au", "Au", "Au", "Au", "Au", "Au", "Au", "Au", "Au", "Au", "Au", "Au", "Au", "Au", "Au", "Au", "Au", "Au", "Au", "Au", "Au", "Au", "Au", "Au", "Au", "Au", "Au", "Au", "Au", "Au", "Au"], "positions_angstrom": [[0.572, 5.48, 5.502], [1.83, 7.659, 5.502], [-0.686, 3.302, 5.502], [-3.202, 7.659, 5.502], [-1.944, 9.838, 5.502], [-4.46, 5.48, 5.502], [-3.106, 11.962, 6.195], [-5.622, 7.604, 6.195], [-4.364, 9.783, 6.195], [-0.59, 7.604, 6.195], [-3.106, 3.247, 6.195], [-1.848, 5.425, 6.195], [-0.653, 4.736, 5.5], [0.605, 6.915, 5.5], [-1.911, 2.557, 5.5], [-4.427, 6.915, 5.5], [-3.169, 9.094, 5.5], [-1.911, 11.272, 5.5], [1.758, 4.796, 6.2], [3.016, 6.975, 6.2], [0.5, 2.618, 6.2], [-2.016, 6.975, 6.2], [-0.758, 9.154, 6.2], [-3.274, 4.796, 6.2], [-1.32, 5.12, 7.734], [-0.063, 7.299, 7.734], [-2.578, 2.941, 7.734], [-5.094, 7.299, 7.734], [-3.836, 9.478, 7.734], [-2.578, 11.657, 7.734], [1.295, 5.063, 7.754], [2.553, 7.242, 7.754], [0.037, 2.884, 7.754], [-2.479, 7.242, 7.754], [-1.221, 9.421, 7.754], [-3.737, 5.063, 7.754], [-2.516, 4.358, 8.259], [-1.258, 6.537, 8.259], [-0.0, 8.715, 8.259], [0.0, 0.0, 8.259], [1.258, 2.179, 8.259], [2.516, 4.358, 8.259], [-0.0, 4.358, 8.259], [1.258, 6.537, 8.259], [-1.258, 2.179, 8.259], [-3.774, 6.537, 8.259], [-2.516, 8.715, 8.259], [-1.258, 10.894, 8.259], [-2.518, 4.359, 9.91], [-1.26, 6.538, 9.91], [-0.002, 8.717, 9.914], [-0.004, 0.002, 9.91], [1.256, 2.18, 9.906], [2.513, 4.36, 9.913], [-0.008, 4.363, 9.746], [1.251, 6.541, 9.746], [-1.268, 2.184, 9.742], [-3.781, 6.54, 9.744], [-2.52, 8.72, 9.744], [-1.265, 10.899, 9.747], [0.052, 5.781, 10.313], [1.308, 7.958, 10.32], [-1.207, 3.603, 10.311], [-3.718, 7.957, 10.306], [-2.464, 10.139, 10.318], [-4.981, 5.781, 10.312], [2.467, 5.838, 10.344], [-0.051, 1.483, 10.333], [1.211, 3.659, 10.338], [-1.305, 8.018, 10.345], [-0.046, 10.195, 10.341], [-2.564, 5.837, 10.337], [-0.62, 6.168, 12.578], [0.676, 8.343, 12.698], [-1.873, 3.988, 12.595], [-4.401, 8.337, 12.536], [-3.128, 10.5, 12.646], [-5.644, 6.17, 12.576], [1.984, 6.121, 11.865], [-0.537, 1.765, 11.853], [0.72, 3.943, 11.867], [-1.785, 8.292, 11.858], [-0.535, 10.472, 11.87], [-3.053, 6.12, 11.863], [-1.872, 5.442, 12.574], [-0.647, 7.616, 12.687], [-3.129, 3.26, 12.584], [-5.636, 7.626, 12.532], [-4.393, 9.789, 12.563], [-3.133, 11.995, 12.638], [0.56, 5.492, 11.862], [1.809, 7.672, 11.851], [-0.698, 3.308, 11.858], [-3.213, 7.663, 11.846], [-1.96, 9.843, 11.859], [-4.47, 5.483, 11.862], [-0.721, 10.506, 15.203], [2.462, 14.233, 14.99], [1.939, 11.186, 14.975], [-2.837, 12.683, 14.976], [0.396, 16.333, 14.966], [-0.137, 13.338, 15.208], [-4.917, 14.745, 14.963], [-1.706, 18.445, 15.21], [-2.292, 15.593, 15.215], [0.342, 11.77, 17.521], [-0.225, 8.841, 17.485], [2.954, 12.547, 17.452], [-1.773, 13.937, 17.489], [-2.353, 11.093, 17.467], [0.888, 14.76, 17.427], [-3.904, 16.197, 17.447], [-4.425, 13.293, 17.452], [-1.203, 16.855, 17.523], [1.389, 13.084, 19.868], [0.83, 10.178, 19.868], [0.271, 7.273, 19.868], [-0.708, 15.262, 19.868], [-1.267, 12.357, 19.868], [-1.826, 9.452, 19.868], [-2.804, 17.441, 19.868], [-3.363, 14.536, 19.868], [-3.922, 11.631, 19.868], [-0.754, 10.663, 22.236], [2.461, 14.294, 22.236], [1.902, 11.389, 22.236], [-2.851, 12.842, 22.236], [0.364, 16.473, 22.236], [-0.195, 13.568, 22.236], [-4.947, 15.02, 22.236], [-1.733, 18.652, 22.236], [-2.292, 15.747, 22.236]]}, "structure_relaxed_by_DFT": {"cell_angstrom": [[3.774, 6.537, 0.0], [-6.29, 6.537, 0.0], [0.0, 0.0, 27.736]], "elements": ["C", "C", "C", "C", "C", "C", "C", "C", "C", "C", "C", "C", "C", "C", "C", "C", "C", "C", "C", "C", "C", "C", "C", "C", "C", "C", "C", "C", "C", "C", "C", "C", "C", "C", "C", "C", "C", "C", "C", "C", "C", "C", "C", "C", "C", "C", "C", "C", "C", "C", "C", "C", "C", "C", "C", "C", "C", "C", "C", "C", "C", "C", "C", "C", "C", "C", "C", "C", "C", "C", "C", "C", "C", "C", "C", "C", "C", "C", "C", "C", "C", "C", "C", "C", "C", "C", "C", "C", "C", "C", "C", "C", "C", "C", "C", "C", "Au", "Au", "Au", "Au", "Au", "Au", "Au", "Au", "Au", "Au", "Au", "Au", "Au", "Au", "Au", "Au", "Au", "Au", "Au", "Au", "Au", "Au", "Au", "Au", "Au", "Au", "Au", "Au", "Au", "Au", "Au", "Au", "Au", "Au", "Au", "Au"], "positions_angstrom": [[0.572, 5.48, 5.502], [1.83, 7.659, 5.502], [-0.686, 3.302, 5.502], [-3.202, 7.659, 5.502], [-1.944, 9.838, 5.502], [-4.46, 5.48, 5.502], [-3.106, 11.962, 6.195], [-5.622, 7.604, 6.195], [-4.364, 9.783, 6.195], [-0.59, 7.604, 6.195], [-3.106, 3.247, 6.195], [-1.848, 5.425, 6.195], [-0.653, 4.736, 5.5], [0.605, 6.915, 5.5], [-1.911, 2.557, 5.5], [-4.427, 6.915, 5.5], [-3.169, 9.094, 5.5], [-1.911, 11.272, 5.5], [1.758, 4.796, 6.2], [3.016, 6.975, 6.2], [0.5, 2.618, 6.2], [-2.016, 6.975, 6.2], [-0.758, 9.154, 6.2], [-3.274, 4.796, 6.2], [-1.32, 5.12, 7.734], [-0.063, 7.299, 7.734], [-2.578, 2.941, 7.734], [-5.094, 7.299, 7.734], [-3.836, 9.478, 7.734], [-2.578, 11.657, 7.734], [1.295, 5.063, 7.754], [2.553, 7.242, 7.754], [0.037, 2.884, 7.754], [-2.479, 7.242, 7.754], [-1.221, 9.421, 7.754], [-3.737, 5.063, 7.754], [-2.516, 4.358, 8.259], [-1.258, 6.537, 8.259], [0.0, 8.715, 8.259], [0.0, 0.0, 8.259], [1.258, 2.179, 8.259], [2.516, 4.358, 8.259], [0.0, 4.358, 8.259], [1.258, 6.537, 8.259], [-1.258, 2.179, 8.259], [-3.774, 6.537, 8.259], [-2.516, 8.715, 8.259], [-1.258, 10.894, 8.259], [-2.518, 4.358, 9.906], [-1.259, 6.538, 9.907], [-0.001, 8.715, 9.908], [-0.003, 0.001, 9.905], [1.256, 2.18, 9.903], [2.515, 4.359, 9.907], [-0.007, 4.362, 9.74], [1.251, 6.541, 9.74], [-1.268, 2.183, 9.738], [-3.779, 6.538, 9.738], [-2.519, 8.718, 9.739], [-1.264, 10.897, 9.74], [0.056, 5.779, 10.314], [1.309, 7.957, 10.32], [-1.202, 3.599, 10.315], [-3.712, 7.954, 10.31], [-2.459, 10.136, 10.317], [-4.976, 5.776, 10.315], [2.465, 5.839, 10.342], [-0.055, 1.483, 10.334], [1.208, 3.661, 10.339], [-1.304, 8.017, 10.344], [-0.05, 10.195, 10.339], [-2.566, 5.837, 10.338], [-0.625, 6.161, 12.579], [0.682, 8.334, 12.701], [-1.873, 3.984, 12.584], [-4.399, 8.333, 12.535], [-3.125, 10.503, 12.615], [-5.646, 6.169, 12.569], [1.993, 6.114, 11.855], [-0.529, 1.758, 11.844], [0.731, 3.936, 11.856], [-1.773, 8.284, 11.849], [-0.522, 10.464, 11.857], [-3.042, 6.111, 11.852], [-1.86, 5.43, 12.577], [-0.644, 7.612, 12.694], [-3.113, 3.252, 12.592], [-5.625, 7.618, 12.54], [-4.377, 9.78, 12.568], [-3.125, 11.984, 12.621], [0.563, 5.487, 11.852], [1.811, 7.668, 11.844], [-0.693, 3.304, 11.847], [-3.204, 7.657, 11.836], [-1.952, 9.838, 11.848], [-4.466, 5.48, 11.848], [-0.751, 10.542, 15.171], [2.43, 14.28, 14.961], [1.909, 11.184, 15.017], [-2.862, 12.645, 14.998], [0.355, 16.297, 14.995], [-0.148, 13.344, 15.195], [-4.939, 14.658, 14.954], [-1.726, 18.351, 15.19], [-2.332, 15.531, 15.199], [0.336, 11.75, 17.481], [-0.226, 8.83, 17.423], [2.94, 12.561, 17.406], [-1.774, 13.922, 17.472], [-2.374, 11.1, 17.443], [0.887, 14.757, 17.408], [-3.922, 16.199, 17.416], [-4.436, 13.286, 17.406], [-1.215, 16.825, 17.49], [1.405, 13.101, 19.776], [0.846, 10.196, 19.776], [0.287, 7.291, 19.776], [-0.691, 15.28, 19.776], [-1.25, 12.375, 19.776], [-1.809, 9.47, 19.776], [-2.788, 17.459, 19.776], [-3.347, 14.554, 19.776], [-3.906, 11.649, 19.776], [-0.738, 10.68, 22.143], [2.477, 14.312, 22.143], [1.918, 11.407, 22.143], [-2.834, 12.859, 22.143], [0.38, 16.491, 22.143], [-0.179, 13.586, 22.143], [-4.931, 15.038, 22.143], [-1.716, 18.67, 22.143], [-2.275, 15.764, 22.143]]}, "notes_on_the_results": {"warnings": ["The film lies on a thinner slab than the surface energy is for, and wasn't tried on a thicker one."]}, "run_times": ["search of a film's placings with PET-MAD (132 atoms): 124 s on 16 vCPUs (Intel Xeon).", "r²SCAN+rVV10 relaxation of a slab, 5 runs (36 to 132 atoms): 88 to 178 s each on 16 vCPUs (AMD EPYC).", "r²SCAN+rVV10 levels of a slab (132 atoms): 106 s on 16 vCPUs (AMD EPYC)."]}